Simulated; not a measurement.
{"series": "Guests making the same hops into vacancies of amorphous Ru₇₂B₂₈, in which only the guest changes", "guest": "Ta", "host": "amorphous Ru₇₂B₂₈", "what": "One Ta atom on a site of Ru, hopping into a vacancy of that site's element beside it. A real glass needn't diffuse by vacancies, which can close up, above all when it's warm.", "method": "Plane-wave PAW DFT in our DFT code, in neutral cells at the host's own lattice, with a Gaussian smearing of 0.1 eV and no vibrational terms. r²SCAN relaxed the atoms to about 0.025 eV/Å, and ran climbing-image elastic bands to 0.06, at the one k-point (¼, ¼, ¼) and without the program's default test that a top has only one unstable direction. Its energies are single points with a search for lower electronic states, on a shifted 2×2×2 mesh, with a smooth cutoff centred on 510 eV, and are extrapolated to no smearing. PBEsol and RPBE have the same structures, scaled to the host's volume in that functional, with no relaxation or search of their own, so a very low barrier can come out negative. They start from r²SCAN's state, or for a foreign guest from V to Ni afresh, with a moment on it.", "search": "The learned potential PET-MAD-S 1.6 tried 24 random vacancies, each with up to three of its nearest like atoms. 24 stayed open at both ends of a hop with a barrier, and each took its easiest such hop. r²SCAN ran 12 of them for the host's own atom, and these are among those that it confirmed. So they aren't a fair sample of all its sites, and probably favour that atom over a guest. A guest starts from that atom's band. The potential also relaxed three bowed paths for it, and r²SCAN ran the lowest that went another way, if that was about as low. Other neighbours' hops, and the vacancy's way back round the guest, weren't tried.", "definitions": "The substitution energy is that of exchanging a host atom for the guest, with both elements as reservoirs. It and the binding count from any lower state to which the host relaxed once its atom was put back (host_settled_by_eV). A vacancy's formation energy is against its own element too. The binding is positive where the guest makes the vacancy cheaper to form. The barrier is the path's top over its start. The activation over the host's own atom is the guest's barrier, less that atom's on the same hop and less the binding. An element's reference is its crystal, relaxed in each functional: body-centred cubic Ta; hexagonal close-packed Ru. A rate is (kT/h) exp(−barrier/kT), with that prefactor assumed, for a guest that is already at the start. It ignores the hop back, and so is no rate of diffusion. Neighbours lie within 0.45 Å of the sum of the two covalent radii. Charges and volumes are Bader's, and are null where the program warned of unstable basins at or beside the guest, and for Be, whose charges proved erratic. Moments are Hirshfeld's, and in a host that is otherwise no magnet a small one on the cell alone may be an artefact. atoms_near lists those within 3.6 Å of the guest, by their x, y and z from it in Å. band is at the one k-point, and gives each image's distance of the guest from its start in Å, and its energy in eV. Of the other bands, an unfinished one was usually stopped as too high, so its top is no saddle, and one to no well ends under 0.05 eV below its top. band's_warnings are the program's own codes. estimated_change_at_a_relaxed_volume_eV comes from the pressures and the bulk modulus, and isn't included in any value.", "lab_check": "This missed its check. In 16 cases in Pd–Cu–Si and Fe–Ni–B glasses, changes between guests in the main method's mean activation over the host's own atom were set against those in measured activation energies of diffusion (as tabulated by Faupel et al., Rev. Mod. Phys., 2003). They were off by a mean of 0.92 eV, or 105% of their measured size, and 20 of the 45 over 0.3 eV had the right sign. No barrier, binding, substitution energy or vacancy's energy was checked by itself.", "known_errors": "Sites differ, and one guest's barriers in one host scatter by a median 60% of their mean. A missed path leaves a barrier too high. Twice as many bowed paths from another seed moved 48 barriers by a mean of 0.000 eV (0.0% of their mean size). Going from the one k-point to the mesh moved 1309 barriers of voids and vacancies by a mean of 0.05 eV (5% of their mean size), and a 3×3×3 mesh then moved 16 voids' barriers by a mean of 0.02 eV (1% of their mean size). VASP's r²SCAN, on the same structures, differed from 23 barriers by a mean of 0.005 eV (0.5% of their mean size). The test of a top's order left 13 voids' barriers unchanged, 12 of them in metallic glasses. Three more, in trial cells of nitrides, gave no comparison, as the repeat found a lower start. No larger cell was tried.", "the_host": {"cells": "3 periodic cells with no surface, chosen from four or five for a low energy and no strong Bragg peak, though so small a cell can be partly ordered or demixed. Learned potentials quenched them from the melt (NEP89, under 1 GPa, at about 10, 40 and 600 K/ps). The learned PET-MAD-S 1.6 annealed each briefly and kept whichever of 270 or more local disturbances, swaps of unlike atoms among them, lowered it, and r²SCAN relaxed it to about zero stress. Such a glass can still settle further, and a deposited film can be more porous, less pure or crystalline.", "atoms_in_a_cell": {"B": 30, "Ru": 78}, "in_r²SCAN_without_spin": {"density_g_cm3": 10.73, "one_cell's_rough_bulk_modulus_GPa": 310, "states_at_the_Fermi_level_per_eV_and_atom": 0.76, "mean_Bader_charges_e": {"B": -0.12, "Ru": 0.05}}}, "over_the_hops": {"on_Ru_sites": {"substitution_energy_eV": {"count": 4, "mean": {"r²SCAN": -1.12, "PBEsol": -0.96, "RPBE": -1.03}, "r²SCAN's_range": [-1.32, -0.92], "r²SCAN's_standard_error": 0.08, "methods'_agreement_beyond_0.05_eV": {"on_each_member's_sign": {"agree": 4, "disagree": 0}, "on_each_pair's_order": {"agree": 5, "disagree": 0, "too_close_to_tell": 1}}}, "binding_to_the_vacancy_eV": {"count": 2, "mean": {"r²SCAN": 0.22, "PBEsol": 0.21, "RPBE": 0.19}, "r²SCAN's_range": [0.14, 0.31], "r²SCAN's_standard_error": 0.08, "methods'_agreement_beyond_0.05_eV": {"on_each_member's_sign": {"agree": 2, "disagree": 0}, "on_each_pair's_order": {"agree": 1, "disagree": 0}}}, "barrier_eV": {"count": 2, "mean": {"r²SCAN": 0.82, "PBEsol": 0.71, "RPBE": 0.73}, "r²SCAN's_range": [0.19, 1.46], "r²SCAN's_standard_error": 0.64, "methods'_agreement_beyond_0.05_eV": {"on_each_member's_sign": {"agree": 2, "disagree": 0}, "on_each_pair's_order": {"agree": 1, "disagree": 0}}}, "activation_over_the_host's_own_atom_eV": {"count": 2, "mean": {"r²SCAN": -0.43, "PBEsol": -0.54, "RPBE": -0.42}, "r²SCAN's_range": [-0.49, -0.38], "r²SCAN's_standard_error": 0.05, "methods'_agreement_beyond_0.05_eV": {"on_each_member's_sign": {"agree": 2, "disagree": 0}, "on_each_pair's_order": {"agree": 1, "disagree": 0}}}}}, "hops": [{"hop": 1, "cell": 1, "between_sites_of": "Ru", "no_barrier": "The guest hardly rests at its start, as its path rises by under 0.05 eV, on the band or in the single points.", "no_binding": "The pair falls from its start with hardly any barrier, so that is no resting place.", "substitution_energy_eV": {"r²SCAN": -1.11, "PBEsol": -0.93, "RPBE": -1.03}, "barrier_of_the_host's_own_atom_eV": {"r²SCAN": 0.53, "PBEsol": 0.41, "RPBE": 0.45}, "vacancy's_formation_energy_with_no_guest_eV": {"r²SCAN": 1.32, "PBEsol": 1.59, "RPBE": 1.26}, "in_r²SCAN": {"with_no_vacancy": {"distance_from_the_site_Å": 0.1, "neighbours": {"B": {"count": 3, "shortest_Å": 2.31, "mean_Å": 2.38}, "Ru": {"count": 11, "shortest_Å": 2.57, "mean_Å": 2.84}}, "charge_e": 1.49, "volume_Å³": 11.8, "moment_μB": 0.0}, "at_the_start": {"neighbours": {"B": {"count": 3, "shortest_Å": 2.31, "mean_Å": 2.35}, "Ru": {"count": 10, "shortest_Å": 2.61, "mean_Å": 2.89}}, "charge_e": 1.53, "volume_Å³": 13.1, "moment_μB": 0.0, "atoms_near": "B 1.35 1.20 1.45; B -0.05 -2.25 0.71; B -0.96 1.95 -1.01; Ru -1.44 -2.00 -0.85; Ru -0.04 0.77 -2.54; Ru 1.27 2.41 -0.45; Ru -1.93 -1.10 1.65; Ru -1.81 1.83 1.12; Ru 1.72 -1.19 1.91; Ru -2.57 0.46 -1.12; Ru -0.34 0.51 2.93; Ru 3.06 0.71 0.23; Ru 0.27 -2.07 -2.77"}}}, {"hop": 2, "cell": 1, "between_sites_of": "Ru", "no_barrier": "The guest hardly rests at its start, as its path rises by under 0.05 eV, on the band or in the single points.", "no_binding": "The pair falls from its start with hardly any barrier, so that is no resting place.", "substitution_energy_eV": {"r²SCAN": -1.32, "PBEsol": -1.15, "RPBE": -1.2}, "barrier_of_the_host's_own_atom_eV": {"r²SCAN": 0.56, "PBEsol": 0.57, "RPBE": 0.46}, "vacancy's_formation_energy_with_no_guest_eV": {"r²SCAN": 1.85, "PBEsol": 2.08, "RPBE": 1.79}, "in_r²SCAN": {"with_no_vacancy": {"distance_from_the_site_Å": 0.3, "neighbours": {"B": {"count": 2, "shortest_Å": 2.42, "mean_Å": 2.48}, "Ru": {"count": 11, "shortest_Å": 2.58, "mean_Å": 2.78}}, "charge_e": 1.44, "volume_Å³": 12.1, "moment_μB": 0.0}, "at_the_start": {"neighbours": {"B": {"count": 4, "shortest_Å": 2.43, "mean_Å": 2.71}, "Ru": {"count": 10, "shortest_Å": 2.55, "mean_Å": 2.86}}, "charge_e": 1.52, "volume_Å³": 13.0, "moment_μB": 0.0, "atoms_near": "B -1.17 -1.61 -1.39; B -1.66 0.04 -1.82; Ru 0.28 -1.13 2.27; Ru 2.11 1.34 -0.58; Ru -1.72 0.88 1.83; Ru 1.25 1.48 1.88; Ru 0.36 -0.35 -2.67; Ru -1.92 1.90 -0.84; Ru -2.75 -0.79 -0.10; B 2.22 -0.57 -1.86; Ru -1.03 -2.74 0.47; B 2.85 -0.21 0.84; Ru -0.17 3.16 0.40; B 2.27 -1.72 1.72; Ru 0.34 2.63 -2.29; B -0.27 0.79 3.43"}}}, {"hop": 3, "cell": 2, "between_sites_of": "Ru", "barrier_eV": {"r²SCAN": 0.19, "PBEsol": 0.12, "RPBE": 0.16}, "end_over_start_eV": {"r²SCAN": -0.73, "PBEsol": -0.8, "RPBE": -0.72}, "substitution_energy_eV": {"r²SCAN": -1.14, "PBEsol": -0.98, "RPBE": -1.02}, "binding_to_the_vacancy_eV": {"r²SCAN": 0.31, "PBEsol": 0.35, "RPBE": 0.28}, "activation_over_the_host's_own_atom_eV": {"r²SCAN": -0.49, "PBEsol": -0.58, "RPBE": -0.47}, "barrier_of_the_host's_own_atom_eV": {"r²SCAN": 0.37, "PBEsol": 0.34, "RPBE": 0.35}, "vacancy's_formation_energy_with_no_guest_eV": {"r²SCAN": 1.36, "PBEsol": 1.6, "RPBE": 1.32}, "log10_of_the_hop's_rate_per_s": {"100 °C": {"r²SCAN": 10.4, "PBEsol": 11.3, "RPBE": 10.8, "spread": 0.9}, "400 °C": {"r²SCAN": 11.8, "PBEsol": 12.3, "RPBE": 12.0, "spread": 0.5}}, "in_r²SCAN": {"with_no_vacancy": {"distance_from_the_site_Å": 0.1, "neighbours": {"B": {"count": 2, "shortest_Å": 2.4, "mean_Å": 2.64}, "Ru": {"count": 12, "shortest_Å": 2.5, "mean_Å": 2.82}}, "charge_e": 1.46, "volume_Å³": 11.8, "moment_μB": 0.0}, "at_the_start": {"neighbours": {"B": {"count": 1, "shortest_Å": 2.38, "mean_Å": 2.38}, "Ru": {"count": 10, "shortest_Å": 2.53, "mean_Å": 2.77}}, "charge_e": 1.48, "volume_Å³": 12.9, "moment_μB": 0.0, "atoms_near": "B -1.95 0.84 -1.08; Ru 1.60 -0.64 1.85; Ru -0.37 -2.33 1.09; Ru 1.62 -2.05 -0.56; Ru -2.56 -0.50 0.72; Ru -0.22 1.96 -1.88; Ru 2.10 0.35 -1.71; Ru 2.12 1.73 0.47; Ru -1.72 2.14 0.58; Ru 0.37 1.73 2.26; B -1.84 0.95 2.26; B 0.16 0.12 -3.07; B -2.64 -0.78 -1.40; Ru -0.77 -0.54 3.19"}, "at_the_top": {"neighbours": {"B": {"count": 3, "shortest_Å": 2.36, "mean_Å": 2.61}, "Ru": {"count": 12, "shortest_Å": 2.54, "mean_Å": 2.97}}, "charge_e": 1.49, "volume_Å³": 13.3, "moment_μB": 0.0, "atoms_near": "B -1.90 1.25 -0.64; Ru 1.83 -1.76 -0.05; Ru -0.30 -2.04 1.53; Ru -0.09 2.28 -1.41; B 0.25 0.45 -2.64; Ru 2.26 0.63 -1.32; Ru 1.60 -0.31 2.19; Ru -2.46 -0.18 1.20; B -2.58 -0.40 -0.92; Ru 2.01 1.99 0.77; Ru -1.57 2.42 1.05; Ru -1.94 0.67 -2.68; Ru 0.49 2.00 2.74; Ru 1.49 -1.32 -2.82; Ru -0.35 -3.39 -0.68; B -1.75 1.25 2.74; B -0.63 -0.98 -3.36"}, "moving_most_across_the_top": "the guest", "at_the_end": {"neighbours": {"B": {"count": 4, "shortest_Å": 2.37, "mean_Å": 2.41}, "Ru": {"count": 11, "shortest_Å": 2.61, "mean_Å": 2.9}}, "charge_e": 1.55, "volume_Å³": 12.5, "moment_μB": 0.0}, "jump_Å": 2.12, "neighbours_left_behind": 5, "other_atoms_that_moved_over_1_Å": [], "band": [[0.0, 0.0], [0.2, 0.06], [0.6, 0.13], [1.0, 0.0], [1.5, -0.27], [1.9, -0.68], [2.1, -0.84], [2.1, -0.89]], "moved_with_spin": false, "rise_in_the_cell's_pressure_from_start_to_top_GPa": -0.38, "estimated_change_at_a_relaxed_volume_eV": {"barrier": -0.01}}}, {"hop": 4, "cell": 3, "between_sites_of": "Ru", "doubts": ["Some of these results are doubtful; see the notes after them."], "barrier_eV": {"r²SCAN": 1.46, "PBEsol": 1.31, "RPBE": 1.29}, "end_over_start_eV": {"r²SCAN": -0.14, "PBEsol": -0.42, "RPBE": -0.16}, "substitution_energy_eV": {"r²SCAN": -0.92, "PBEsol": -0.77, "RPBE": -0.86}, "binding_to_the_vacancy_eV": {"r²SCAN": 0.14, "PBEsol": 0.07, "RPBE": 0.1}, "activation_over_the_host's_own_atom_eV": {"r²SCAN": -0.38, "PBEsol": -0.51, "RPBE": -0.37}, "barrier_of_the_host's_own_atom_eV": {"r²SCAN": 1.7, "PBEsol": 1.74, "RPBE": 1.56}, "vacancy's_formation_energy_with_no_guest_eV": {"r²SCAN": 1.11, "PBEsol": 1.45, "RPBE": 1.13}, "log10_of_the_hop's_rate_per_s": {"100 °C": {"r²SCAN": -6.8, "PBEsol": -4.8, "RPBE": -4.6, "spread": 2.2}, "400 °C": {"r²SCAN": 2.2, "PBEsol": 3.3, "RPBE": 3.5, "spread": 1.3}}, "in_r²SCAN": {"with_no_vacancy": {"distance_from_the_site_Å": 0.2, "neighbours": {"B": {"count": 4, "shortest_Å": 2.37, "mean_Å": 2.4}, "Ru": {"count": 10, "shortest_Å": 2.54, "mean_Å": 2.76}}, "charge_e": 1.53, "volume_Å³": 11.4, "moment_μB": 0.0}, "at_the_start": {"neighbours": {"B": {"count": 3, "shortest_Å": 2.31, "mean_Å": 2.37}, "Ru": {"count": 9, "shortest_Å": 2.51, "mean_Å": 2.76}}, "charge_e": 1.53, "volume_Å³": 12.4, "moment_μB": 0.0, "atoms_near": "B -1.13 0.70 -1.89; B 1.81 1.28 0.88; B 0.02 -1.48 1.93; Ru -1.97 -0.63 1.43; Ru 0.36 2.11 -1.49; Ru 2.18 -0.77 1.30; Ru 1.33 -1.97 -1.23; Ru -0.80 -2.68 0.22; Ru -2.38 -0.99 -1.22; Ru 0.00 2.53 1.35; Ru 2.62 0.69 -1.02; Ru -0.02 0.39 2.98; B 1.67 -0.46 -2.59"}, "at_the_top": {"neighbours": {"B": {"count": 3, "shortest_Å": 2.38, "mean_Å": 2.55}, "Ru": {"count": 10, "shortest_Å": 2.48, "mean_Å": 2.98}}, "charge_e": 1.55, "volume_Å³": 14.1, "moment_μB": 0.0, "atoms_near": "B 0.63 0.36 -2.27; Ru -1.07 -1.43 1.73; B 2.36 0.54 0.88; Ru 1.69 1.69 -1.07; Ru -1.60 -1.97 -0.87; B -0.43 1.83 -1.92; Ru 0.87 1.97 1.67; Ru -1.54 0.96 2.45; Ru -1.48 0.04 -2.71; Ru 2.58 -1.49 1.29; Ru 0.38 -3.19 0.48; Ru -0.24 3.25 -0.35; B -2.94 1.29 0.74; Ru 0.85 -0.26 3.22; B 0.82 -2.22 2.42"}, "moving_most_across_the_top": "the guest", "at_the_end": {"neighbours": {"B": {"count": 3, "shortest_Å": 2.36, "mean_Å": 2.4}, "Ru": {"count": 11, "shortest_Å": 2.63, "mean_Å": 2.85}}, "charge_e": 1.54, "volume_Å³": 12.4, "moment_μB": 0.0}, "jump_Å": 2.4, "neighbours_left_behind": 7, "other_atoms_that_moved_over_1_Å": [], "band": [[0.0, 0.0], [0.1, 0.25], [0.3, 0.54], [0.6, 0.99], [1.3, 1.44], [1.9, 0.78], [2.3, 0.24], [2.3, 0.1], [2.4, 0.08], [2.4, 0.12], [2.4, 0.0]], "moved_with_spin": false, "rise_in_the_cell's_pressure_from_start_to_top_GPa": -0.17, "estimated_change_at_a_relaxed_volume_eV": {"barrier": 0.0}}, "notes_on_the_results": {"doubts": ["At the start, a host atom lies over 1 Å from its place in the hop of the host's own atom."]}}], "run_times": ["r²SCAN relaxations and elastic bands in our DFT code, for a hop into a vacancy, 4 runs (107 atoms): 33 to 49 s each on one H200.", "searches for lower electronic states, and single points in r²SCAN, PBEsol and RPBE, in our DFT code, 4 runs (107 atoms): 2,518 to 3,201 s each on 16 vCPUs (AMD EPYC, Intel Xeon).", "a search for paths on the learned potential PET-MAD-S 1.6, 4 runs (107 atoms): 44 to 431 s each on 4 vCPUs (Intel Xeon).", "r²SCAN relaxations and elastic bands in our DFT code, for a hop into a vacancy, 4 runs (107 atoms): 27 to 49 s each on one H100.", "searches for lower electronic states, and single points in r²SCAN, PBEsol and RPBE, in our DFT code, 9 runs (107 to 108 atoms): 31 to 94 s each on one H100.", "r²SCAN relaxations in our DFT code, of a guest on the host's site, 4 runs (108 atoms): 109 to 257 s each on 8 vCPUs (AMD EPYC 9755).", "r²SCAN relaxation of an element's crystal in our DFT code, 2 runs (1 to 2 atoms): 11 to 12 s each on 8 vCPUs (AMD EPYC).", "PBEsol relaxation of an element's crystal in our DFT code, 2 runs (1 to 2 atoms): 8 to 9 s each on 8 vCPUs (AMD EPYC).", "RPBE relaxation of an element's crystal in our DFT code, 2 runs (1 to 2 atoms): 8 to 9 s each on 8 vCPUs (AMD EPYC).", "searches for lower electronic states, and single points in r²SCAN, PBEsol and RPBE, in our DFT code, 2 runs (108 atoms): 33 to 41 s each on one H200."]}